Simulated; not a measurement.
{"formula": "BaGa2GeS6", "space_group": "C2/c", "property": "band gap", "method": {"name": "HSE06, without phonons or spin–orbit coupling, but for the values that name the coupling", "program": "dft", "known_error": "In our tests on 150 semiconductors to which it gave 1 to 4 eV, HSE06 missed the measured gap by 0.3 eV on average, and was up to about 1 eV too narrow in ionic ones."}, "notes": ["Coordinates of k are in the reciprocal axes of the conventional cell."], "values": {"band_gap_eV": 3.17, "gap_type": "direct", "valence_top_at": "zone-boundary point k = (0, 1, 0)", "conduction_bottom_at": "zone-boundary point k = (0, 1, 0)", "least_direct_gap_eV": 3.17, "band_gap_with_spin_orbit_eV": 3.17}, "measured": ["Measured on BaGa2GeS6 (trigonal, R3): band gap 3.23 eV.", "Measured on BaGa2GeS6 (trigonal, R3): band gap 3.26 eV."], "structure": {"cell": {"a": 11.71, "b": 13.627, "c": 6.941, "beta": 112.88}, "sites": [["Ba", "4e", 0, 0.1583, 0.25], ["Ga", "8f", 0.2493, 0.0791, 0.8603], ["Ge", "4e", 0, 0.7017, 0.25], ["S", "8f", 0.0498, 0.3813, 0.0462], ["S", "8f", 0.1618, 0.2274, 0.7145], ["S", "8f", 0.1643, 0.0244, 0.0784]], "relaxed_in": "r²SCAN+rVV10", "starting_structure": "a calculated one from the Alexandria database"}, "ground_state": {"method": "r²SCAN+rVV10", "program": "dft", "energy_above_hull_meV_per_atom": 94, "band_gap_eV": 2.43, "magnetic_order": "none"}, "notes_on_the_results": {"notes": ["Spin–orbit coupling doesn't change the gap in r²SCAN on this structure, and so is taken not to change HSE06's.", "The remaining notes are on the crystal's structure and ground state.", "The crystal lies 94 meV per atom above another structure of this formula, one from the Materials Project in space group P1."]}, "run_times": {"this_property": ["HSE06 single point with band energies (20 atoms, 24 k-points, bands at 3 k-points): 24 s on 32 vCPUs (AMD EPYC).", "r²SCAN single point (20 atoms, 24 k-points): 15 s on 4 vCPUs (AMD EPYC).", "r²SCAN single point (20 atoms, 90 k-points): 12 s on 16 vCPUs (AMD EPYC).", "r²SCAN single point with band energies, 2 runs (20 atoms, 24 k-points): 11 s (bands at 26 k-points) and 20 s (bands at 71 k-points) on 16 vCPUs (AMD EPYC).", "r²SCAN+SOC single point with band energies (20 atoms, 24 k-points, with a search for the band edges over many further k-points): 23 s on 16 vCPUs (AMD EPYC).", "Together these used 31 vCPU-minutes.", "Of these, the runs added for a study of the band edges with spin–orbit coupling (methods run: r²SCAN, r²SCAN+SOC) used 19 vCPU-minutes.", "A calculation may also rest on runs that weren't added for it."]}}